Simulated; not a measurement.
{"formula": "V2As", "space_group": "Cmce", "property": "orbital make-up of the electronic states", "method": {"name": "r²SCAN, with Löwdin's projections of the states", "program": "our DFT code", "known_error": "In our tests on 61 crystals, our DFT code and VASP agreed within 0.05 eV on a centre and 1 point on a share nine times in ten, but another choice of orbitals often changes a share by 10 to 60% of itself, and typically moves a centre by 0.1 eV, or by 0.3 for an early metal's d and 0.7 for a metal's p."}, "notes": ["Our DFT code projects the states on free atoms' orbitals, made orthogonal by Löwdin's method, and our own script averages over energy, so counts and shares are approximate.", "A shell's centre is the mean energy of the middle 80% of its filled states, over all its element's atoms, and its marks are the means around their 10% and 90% points. Its count includes its share of the bonds, so a formally empty shell has one too.", "Energies are from the Fermi level, and states are counted down to −17 eV. A shell may have gaps between its marks, so its centre is a mean and needn't be a level. Weight in a distant band can pull a mark far out, and the centre too.", "Densities of states are of both spins, and are converged to about 5%, except beside narrow peaks and in dips. Those at the Fermi level are averaged over about 0.1 eV, so beside a steep edge they take in its tail.", "The rest of the states lies in shells that aren't named, such as most elements' outer s, or in no orbital, as between the atoms. Most metals' empty p shells aren't projected on, so their neighbours' counts and shares take in part of that weight.", "The remaining notes are on the crystal's structure and ground state.", "r²SCAN can give a metal moments that are too large, or that the real one lacks, and can choose the wrong order.", "r²SCAN's large moments on V made several metals' volumes over 5% too large in our tests."], "caution": "The crystal's structure or ground state is in some doubt; see the notes after the results.", "structure": {"cell": {"a": 13.084, "b": 5.173, "c": 5.182}, "sites": [["V", "8d", 0.1689, 0, 0], ["V", "8f", 0, 0.2168, 0.2175], ["As", "8d", 0.36, 0, 0]], "relaxed_in": "r²SCAN", "starting_structure": "a calculated one from the Open Quantum Materials Database"}, "values": {"filled_shells": {"V 3d": {"electrons_per_atom": 4.0, "centre_eV": -1.98, "lower_mark_eV": -4.8, "upper_mark_eV": -0.5}, "As 4s": {"electrons_per_atom": 1.6, "centre_eV": -12.41, "lower_mark_eV": -13.2, "upper_mark_eV": -10.2}, "As 4p": {"electrons_per_atom": 3.9, "centre_eV": -4.6, "lower_mark_eV": -6.3, "upper_mark_eV": -2.7}}, "states_at_the_fermi_level_per_eV_per_atom": 0.46, "mean_states_per_eV_per_atom_in_ranges_from_the_fermi_level": {"−1.5 to 0 eV": 0.82, "−0.3 to 0 eV": 0.53, "0 to 0.3 eV": 0.37, "0 to 1.5 eV": 0.99}, "shares_at_the_fermi_level_percent": {"V 3d": 92, "As 4p": 3, "the rest": 5}, "states_at_the_fermi_level_per_eV_per_atom_of_its_element": {"V 3d": 0.63, "As 4s": 0.007, "As 4p": 0.037}}, "ground_state": {"method": "r²SCAN", "program": "our DFT code", "energy_above_hull_meV_per_atom": 0, "magnetic_order": "antiferromagnetic"}, "notes_on_the_results": {"notes": ["Within 1.5 eV of the Fermi level the density of states, per eV and atom and averaged over about 0.1 eV, is highest (1.56) at +1.20 eV. Within 1.5 eV of the Fermi level it is lowest (0.33) at +0.20 eV.", "The remaining notes are on the crystal's structure and ground state.", "The crystal's relaxation began in space group I4/mmm with 6 atoms in the primitive cell, and didn't keep that symmetry.", "Against the structure on which the magnetic orders were first compared, the lowest one's relaxation strains the crystal by up to 1.2% and shifts atoms by up to 0.24 Å."]}, "run_times": {"this_property": ["Our DFT code, r²SCAN single point with density of states (12 atoms, 448 k-points, 2,548-point k-mesh for the density of states, spin-polarised): 2.4 min on 16 vCPUs (AMD EPYC)."]}}